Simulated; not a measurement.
{"formula": "Tl3PmDy2S6", "space_group": "C2/m", "property": "orbital make-up of the electronic states", "method": {"name": "r²SCAN+rVV10, with Löwdin's projections of the states", "program": "our DFT code", "known_error": "In our tests on 61 crystals, our DFT code and VASP agreed within 0.05 eV on a centre and 1 point on a share nine times in ten, but another choice of orbitals often changes a share by 10 to 60% of itself, and typically moves a centre by 0.1 eV, or by 0.3 for an early metal's d and 0.7 for a metal's p."}, "notes": ["Our DFT code projects the states on free atoms' orbitals, made orthogonal by Löwdin's method, and our own script averages over energy, so counts and shares are approximate.", "A shell's centre is the mean energy of the middle 80% of its filled states, over all its element's atoms, and its marks are the means around their 10% and 90% points. Its count includes its share of the bonds, so a formally empty shell has one too.", "Energies are from the valence-band top, and states are counted down to −17 eV. A shell may have gaps between its marks, so its centre is a mean and needn't be a level. Weight in a distant band can pull a mark far out, and the centre too.", "The shares of the highest filled and the lowest empty state are means over any states that are degenerate with them. Those within 0.3 eV can differ, since a flatter band nearby can outweigh that state.", "The rest of the states lies in shells that aren't named, such as most elements' outer s, or in no orbital, as between the atoms. Most metals' empty p shells aren't projected on, so their neighbours' counts and shares take in part of that weight.", "The d shells of Pm and Dy are wide enough to take in part of the neighbours' states, so their weight in the filled states can be too high.", "These states are calculated without spin–orbit coupling, which would split Tl 6p.", "The remaining notes are on the crystal's structure and ground state.", "Pm and Dy are calculated as trivalent, with their 4f electrons held in the core, so those moments and levels are left out. Their PAW files are pslibrary's, regenerated with an added f projector that was set by agreement with VASP.", "The gap in r²SCAN+rVV10 is typically 20 to 30% too narrow, by our tests.", "The ground state's values with spin–orbit coupling are our DFT code's without it, plus the changes that VASP finds in r²SCAN, since our DFT code can't add it with our PAW files that hold 4f electrons in the core."], "structure": {"cell": {"a": 6.976, "b": 12.08, "c": 7.804, "beta": 107.33}, "sites": [["Tl", "2a", 0, 0, 0], ["Tl", "4g", 0, 0.3346, 0], ["Pm", "2d", 0, 0.5, 0.5], ["Dy", "4h", 0, 0.1667, 0.5], ["S", "4i", 0.226, 0, 0.7007], ["S", "8j", 0.238, 0.3295, 0.7024]], "relaxed_in": "r²SCAN+rVV10", "starting_structure": "a calculated one from the Alexandria database"}, "values": {"filled_shells": {"Tl 6s": {"electrons_per_atom": 1.9, "centre_eV": -4.58, "lower_mark_eV": -6.2, "upper_mark_eV": -1.3}, "Tl 6p": {"electrons_per_atom": 0.9, "centre_eV": null, "lower_mark_eV": null, "upper_mark_eV": -2.2}, "Pm 5d": {"electrons_per_atom": 1.8, "centre_eV": null, "lower_mark_eV": null, "upper_mark_eV": -1.7}, "Dy 5d": {"electrons_per_atom": 1.8, "centre_eV": null, "lower_mark_eV": null, "upper_mark_eV": -1.7}, "S 3p": {"electrons_per_atom": 4.7, "centre_eV": -2.57, "lower_mark_eV": -4.2, "upper_mark_eV": -1.4}}, "shares_within_0.3_eV_of_the_valence_band_top_percent": {"S 3p": 76, "Tl 6s": 20, "Dy 5d": 1, "Tl 6p": 1, "the rest": 2}, "shares_within_0.3_eV_of_the_conduction_band_bottom_percent": {"Dy 5d": 28, "Tl 6p": 26, "Pm 5d": 21, "S 3p": 12, "Tl 6s": 1, "the rest": 12}, "shares_of_the_highest_filled_state_percent": {"S 3p": 78, "Tl 6s": 21, "the rest": 2}, "shares_of_the_lowest_empty_state_percent": {"Tl 6p": 27, "Dy 5d": 26, "Pm 5d": 18, "S 3p": 13, "Tl 6s": 1, "the rest": 14}}, "ground_state": {"method": "r²SCAN+rVV10", "program": "our DFT code", "energy_above_hull_meV_per_atom": 2, "magnetic_order_without_4f_moments": "none"}, "repeats": [{"of": "the analysis of the shells", "report": ["Where the record gives no value, any figure that this repeat has for it isn't a value either.", "Our own script projected VASP's r²SCAN+rVV10 states of our DFT code's structure on free atoms' orbitals, made orthogonal by Löwdin's method, so counts and shares are approximate.", "Filled states per atom, of the shells that this analysis covers, with their centre, and in brackets their mean energies around the 10% and the 90% mark: Tl 6s, 1.9 electrons at −4.56 eV (−6.18 to −1.34); Tl 6p, 0.9 electrons at −4.90 eV (−12.43 to −2.16); Pm 5d, 1.8 electrons at −3.92 eV (−12.16 to −1.73); Dy 5d, 1.9 electrons at −4.07 eV (−12.38 to −1.74); S 3p, 4.7 electrons at −2.56 eV (−4.19 to −1.40).", "Energies are from the valence-band top, and states are counted down to −17 eV. A shell may have gaps between its marks, and a little weight in a distant band can pull either one far out. The d shells of Pm and Dy are wide enough to take in part of their neighbours' states, so their counts can be too high."]}, {"of": "the analysis of the band edges", "report": ["Where the record gives no value, any figure that this repeat has for it isn't a value either.", "Our own script projected VASP's r²SCAN+rVV10 states of our DFT code's structure on free atoms' orbitals, made orthogonal by Löwdin's method, so counts and shares are approximate.", "States within 0.3 eV of the valence-band top: 76% S 3p, 20% Tl 6s, 1% Dy 5d and 1% Tl 6p. The highest filled state itself is 77% S 3p and 21% Tl 6s.", "States within 0.3 eV of the conduction-band bottom: 27% Dy 5d, 27% Tl 6p, 21% Pm 5d, 13% S 3p, 1% Tl 6s and 12% in other orbitals. The lowest empty state itself is 38% Tl 6p, 18% Dy 5d, 14% Pm 5d, 13% S 3p, 1% Tl 6s and 15% in other orbitals.", "The analysis covers only Tl 6s, Tl 6p, Pm 5d, Dy 5d and S 3p, so any other shell, such as the s of Pm and Dy, counts among the other orbitals, however large its part."]}], "notes_on_the_results": {"notes": ["Part of Tl 6p lies far down, among the s bands, which pull its lower mark down to −12.4 eV, and can pull its centre too, which comes out at −4.97 eV, so neither is given as a value.", "Part of Pm 5d lies far down, among the s bands, which pull its lower mark down to −11.9 eV, and can pull its centre too, which comes out at −3.84 eV, so neither is given as a value.", "Part of Dy 5d lies far down, among the s bands, which pull its lower mark down to −12.3 eV, and can pull its centre too, which comes out at −3.94 eV, so neither is given as a value."]}, "run_times": {"this_property": ["Our DFT code, r²SCAN+rVV10 single point with density of states (12 atoms, 100 k-points, 800-point k-mesh for the density of states): 27 s on 16 vCPUs (AMD EPYC)."]}}